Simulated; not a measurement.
{"formula": "Zr2FeIr", "space_group": "Fm-3m", "property": "magnetic moments under pressure", "method": {"name": "r²SCAN, from cells of slightly less and more volume with the shape and atoms relaxed, at 0 K", "program": "dft", "known_error": "In our tests of r²SCAN on three strongly magnetic metals, the net moment's fall with pressure was within 12% of the measured one in two of them, but three times too small in YFe₂, and in 29 crystals whose d ln m/d ln V was 1 or more, another meta-GGA found no magnetic order in half, and typically differed by a factor of two in the rest."}, "notes": ["The values leave out spin–orbit coupling.", "The remaining notes are on the crystal's structure and ground state.", "r²SCAN puts the magnetic metals Cr, Fe and Co too low in energy beside many of their compounds, so one that has been made can seem unstable, most of all where that element is among its competing phases.", "r²SCAN can give a metal moments that are too large, or that the real one lacks, and can choose the wrong order."], "values": {"log_moment_slope_with_log_volume": 1.95, "hydrostatic_bulk_modulus_GPa": 168}, "structure": {"cell": {"a": 6.511}, "sites": [["Zr", "8c", 0.25, 0.25, 0.25], ["Fe", "4a", 0, 0, 0], ["Ir", "4b", 0.5, 0.5, 0.5]], "relaxed_in": "r²SCAN", "starting_structure": "a calculated one from the Alexandria database"}, "ground_state": {"method": "r²SCAN", "program": "dft", "energy_above_hull_meV_per_atom": 59, "magnetic_order": "ferromagnetic"}, "notes_on_the_results": {"notes": ["With 2% less and more volume (steps of 0.02 in ln V), and the shape and atoms relaxed, in the same magnetic order, the pressure changes by +3.50 and −3.21 GPa, which is a bulk modulus of 168 GPa.", "The integral of the spin density's size, which is 0.82 μB per atom, changes by −3.80% when squeezed and by +4.00% when stretched, so d ln m/d ln V is 1.95. The net moment changes by +0.001 and −0.002 μB per formula unit."]}, "run_times": {"this_property": ["r²SCAN relaxation in a fixed cell, 3 runs (4 atoms, 15×15×15 k-mesh, spin-polarised, 1 step): 5 to 8 s each on 16 vCPUs, summing to 18 s."]}}